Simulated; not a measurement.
{"formula": "Nb7Fe6B8", "space_group": "P6/m", "property": "a calculation that gave no result", "of": {"calculation": "magnetocrystalline anisotropy", "settings": {"functional": "r2SCAN", "self-consistent": false}}, "method": {"name": "magnetocrystalline anisotropy, for the crystal as relaxed in r²SCAN", "program": "dft"}, "notes": ["The remaining notes are on the crystal's structure and ground state.", "r²SCAN puts the magnetic metals Cr, Fe and Co too low in energy beside many of their compounds, so one that has been made can seem unstable, most of all where that element is among its competing phases.", "r²SCAN can give a metal moments that are too large, or that the real one lacks, and can choose the wrong order."], "caution": "The crystal's structure or ground state is in some doubt; see the notes after the results.", "structure": {"cell": {"a": 9.091, "c": 3.198}, "sites": [["Nb", "1a", 0, 0, 0], ["Nb", "6j", 0.0843, 0.3766, 0], ["Fe", "6k", 0.1612, 0.6451, 0.5], ["B", "2c", "1/3", "2/3", 0], ["B", "6k", 0.0712, 0.8428, 0.5]], "relaxed_in": "r²SCAN", "starting_structure": "a guess, made by putting other elements into another crystal's structure, and relaxing or resizing it with learned potentials"}, "ground_state": {"method": "r²SCAN", "program": "dft", "energy_above_hull_meV_per_atom": 65, "magnetic_order": "antiferromagnetic"}, "notes_on_the_results": {"notes": ["The anisotropy is not settled, since the spins' response to spin–orbit coupling comes out unstable. An unstable response may be the method's fault, or the calculated collinear order may be no minimum.", "The remaining notes are on the crystal's structure and ground state.", "A non-collinear magnetic order, of which none was calculated, is likely to be lower.", "In its magnetic order, a distortion shifts atoms by up to 0.01 Å, which is averaged out in the structure that is given."]}, "run_times": {"this_calculation": ["r²SCAN single point with force-theorem magnetic anisotropy, stopped by an error, 3 runs (21 atoms, 160 k-points, spin-polarised): 3.1 to 5.2 min each on 16 vCPUs (AMD EPYC), summing to 12 min."]}}